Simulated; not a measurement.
{"formula": "Ag6RuCl12", "space_group": "R-3", "property": "electric field gradients and quadrupole couplings", "method": {"name": "r²SCAN+rVV10", "program": "dft", "known_error": "In our tests on 74 crystals, none a known magnet or with a U, 83 quadrupole couplings lay typically 10% from the measured ones, but small ones can be far off, and in four salts with nearly degenerate d orbitals Fe's Mössbauer splittings were mostly 1.6 to 3 times too large."}, "notes": ["The gradients are for atoms at rest. Vzz is the tensor's principal value of largest size. A coupling is the size of eQVzz/h, for the isotope's tabulated quadrupole moment Q (Stone, IAEA, INDC(NDS)-0833, 2021). A site's number counts its element's sites in the structure's order.", "The gradients are those of the magnetic state, whose order, uneven filling of the orbitals or slight distortion can give a site a gradient or an asymmetry that the structure's symmetry forbids. Where it makes a site's atoms differ, the largest is given. An NQR line leaves out the hyperfine field of that order, which would split it.", "The remaining notes are on the crystal's structure and ground state.", "Without a U, r²SCAN+rVV10 can turn an insulating oxide or halide with moments into a metal.", "r²SCAN+rVV10 can give a metal moments that are too large, or that the real one lacks, and can choose the wrong order."], "caution": "Some of these results are doubtful; see the notes after them.", "values": {"sites": {"Ag": {"Vzz_1e21_V_per_m2": -3.93, "asymmetry": 0.61}, "Ru": {"Vzz_1e21_V_per_m2": 2.93, "asymmetry": 0.0, "isotope": "101Ru", "quadrupole_coupling_size_MHz": 32.6, "highest_NQR_line_MHz": 9.79}, "Cl1": {"Vzz_1e21_V_per_m2": -9.98, "asymmetry": 0.91, "Vzz_axis": "at 78° to its shortest bond (to Ag)", "isotope": "35Cl", "quadrupole_coupling_size_MHz": 19.7, "highest_NQR_line_MHz": 11.1}, "Cl2": {"Vzz_1e21_V_per_m2": 15.3, "asymmetry": 0.51, "Vzz_axis": "towards a neighbouring Ru", "isotope": "35Cl", "quadrupole_coupling_size_MHz": 30.2, "highest_NQR_line_MHz": 15.7}}}, "structure": {"cell": {"a": 11.293, "c": 11.632}, "sites": [["Ag", "18f", 0.0273, 0.2607, 0.6384], ["Ru", "3a", 0, 0, 0], ["Cl", "18f", 0.011, 0.2035, 0.3833], ["Cl", "18f", 0.029, 0.1811, 0.8859]], "relaxed_in": "r²SCAN+rVV10", "starting_structure": "a calculated one from the Alexandria database"}, "ground_state": {"method": "r²SCAN+rVV10", "program": "dft", "energy_above_hull_meV_per_atom": 8, "magnetic_order": "ferromagnetic", "kind_of_order_is_decided_in_this_method": false}, "notes_on_the_results": {"notes": ["By Löwdin's projections, Cl1's p orbital along the axis of Vzz holds 1.94 electrons, and the two across it 1.79 each on average; Cl2's p orbital along the axis of Vzz holds 1.62 electrons, and the two across it 1.88 each on average. These counts move charge from anions to cations, so they compare only between sites with like neighbours, and to about 0.03 electron. In our tests such counts followed large changes of a gradient, but not always those of about 10%.", "At Ag and Ru, a coarser mesh of k-points may change the gradient by up to a quarter, or by 0.04 × 10²¹ V/m² where it is small.", "Where the asymmetry is near 1, Vzz's sign and axis say little.", "The remaining notes are on the crystal's structure and ground state.", "The crystal's relaxation moved far from the starting structure.", "The crystal's strongest bonds, judged by their lengths, formed layers before its relaxation, and now form a three-dimensional network.", "The magnetic order is undecided, since the lowest states are too close to rank with confidence.", "The Ru ions lie on a symmetry axis and, by a rough count from the net moment, may have their d level partly filled. Uniform strains that split it led to no clearly lower state, but no run started from a Jahn–Teller distortion that alternates from ion to ion. So r²SCAN+rVV10 could have missed a gap that needs such a distortion, or an order of the orbitals or charges.", "The ground state leaves out spin–orbit coupling, which is strong on Ru, and can change or remove the moments, and with them the order and any gap."]}, "run_times": {"this_property": ["r²SCAN+rVV10 single point with electric field gradients, 2 runs (19 atoms, spin-polarised): 77 s (250 k-points) and 4.2 min (540 k-points) on 16 vCPUs (Intel Xeon).", "r²SCAN+rVV10 single point (19 atoms, 432 k-points, spin-polarised): 2.8 min on 16 vCPUs (Intel Xeon).", "Together these used 2.2 vCPU-hours."]}}